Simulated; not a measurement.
{"formula": "MgNiPd6", "space_group": "P4/mmm", "property": "magnetic moments under pressure", "method": {"name": "r²SCAN, from cells of slightly less and more volume with the shape and atoms relaxed, at 0 K", "program": "dft", "known_error": "In our tests of r²SCAN on three strongly magnetic metals, the net moment's fall with pressure was within 12% of the measured one in two of them, but three times too small in YFe₂, and in 29 crystals whose d ln m/d ln V was 1 or more, another meta-GGA found no magnetic order in half, and typically differed by a factor of two in the rest."}, "notes": ["The remaining notes are on the crystal's structure and ground state.", "r²SCAN can give a metal moments that are too large, or that the real one lacks, and can choose the wrong order."], "caution": "Some of these results are doubtful; see the notes after them.", "values": {"log_moment_slope_with_log_volume": 1.43, "hydrostatic_bulk_modulus_GPa": 160}, "structure": {"cell": {"a": 3.878, "c": 7.771}, "sites": [["Mg", "1a", 0, 0, 0], ["Ni", "1b", 0, 0, 0.5], ["Pd", "1c", 0.5, 0.5, 0], ["Pd", "1d", 0.5, 0.5, 0.5], ["Pd", "4i", 0, 0.5, 0.2587]], "relaxed_in": "r²SCAN", "starting_structure": "a calculated one from the Alexandria database"}, "ground_state": {"method": "r²SCAN", "program": "dft", "energy_above_hull_meV_per_atom": 44, "magnetic_order": "ferromagnetic", "kind_of_order_is_decided_in_this_method": false}, "notes_on_the_results": {"notes": ["With 2% less and more volume (steps of 0.02 in ln V), and the shape and atoms relaxed, in the same magnetic order, the pressure changes by +3.36 and −3.03 GPa, which is a bulk modulus of 160 GPa. Each 1% of volume changes a by 0.34% and c by 0.33%.", "The integral of the spin density's size, which is 0.34 μB per atom, changes by −3.06% when squeezed and by +2.66% when stretched, so d ln m/d ln V is 1.43. The net moment changes by −0.067 and +0.057 μB per formula unit.", "Its elastic constants didn't settle whether the structure is mechanically stable, and these results are for it with its symmetry kept.", "The remaining notes are on the crystal's structure and ground state.", "The magnetic order is undecided, since the lowest states are too close to rank with confidence."]}, "run_times": {"this_property": ["r²SCAN relaxation in a fixed cell, 5 runs (8 atoms, 810 k-points, spin-polarised, 2 steps): 46 to 57 s each on 16 vCPUs (AMD EPYC), summing to 4.2 min."]}}